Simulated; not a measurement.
{"formula": "ZnGeP2", "space_group": "I-42d", "property": "how the gap and the moments change with volume and pressure", "method": {"name": "a calculation under pressure, starting from the crystal as relaxed in PBEsol", "program": "our DFT code", "run_in": "PBEsol", "as_run": ["Our DFT code calculated the response to pressure, in PBEsol."], "in_general": "The crystal is held at 2% less and more volume, or 1% if its gap is narrow, with its shape and atoms relaxed, in the ground state's own method and magnetic order. The gap is that method's own, and not a hybrid's. No slope counts where the two sides differ widely, as when another band edge or spin state takes over. Our DFT code or VASP gives each cell's forces, stress, moments and levels. Our DFT code relaxes the atoms, and our own scripts do so for VASP, whose stress they correct for its cutoff. They also choose the cells and take differences."}, "notes": ["These calculations were built for searches that have targets. A number that is said to meet or count for no target, or not to be judged, is one that we don't rely on."], "caution": "Some of these results are doubtful; see the notes after them.", "values": {"gap's_slope_with_the_logarithm_of_the_volume_in_eV": 1.44, "gap's_slope_with_pressure_in_meV_per_GPa": -17.3, "least_direct_gap's_slope_with_the_logarithm_of_the_volume_in_eV": null, "growth_of_the_moments_for_1%_more_volume_in_%": null, "bulk_modulus_under_hydrostatic_pressure_in_GPa": 83}, "structure": {"cell": {"a": 5.425, "c": 10.707}, "sites": [["Zn", "4a", 0, 0, 0], ["Ge", "4b", 0, 0, 0.5], ["P", "8d", 0.2516, 0.25, 0.125]], "relaxed_in": "PBEsol", "starting_structure": "a measured one from the Crystallography Open Database"}, "notes_on_the_results": {"notes": ["Our DFT code calculated the response to pressure, in PBEsol.", "Under pressure: with 2% less and more volume (steps of 0.02 in ln V), and the shape and atoms relaxed, the pressure changes by +1.74 and −1.59 GPa, which is a bulk modulus of 83.4 GPa. Each 1% of volume changes a by 0.34% and c by 0.32%.", "The PBEsol gap changes by −30 meV when squeezed and by +28 meV when stretched, so dE/d ln V is 1.44 eV and dE/dP is −17.3 meV per GPa.", "The least direct gap changes by −43 meV when squeezed and by +3 meV when stretched. Those make no single slope. The squeezed side alone gives a dE/d ln V of 2.16 eV and the stretched side 0.15, and neither counts for a target."]}, "run_times": {"this_calculation": ["Our DFT code, PBEsol relaxation in a fixed cell, 5 runs (8 atoms, 245 k-points): from 6 s (1 step) to 23 s (2 steps) on 4 vCPUs (Intel Xeon), summing to 60 s.", "Our DFT code, PBEsol single point with band energies, 3 runs (8 atoms, 75 k-points, bands at 42 k-points): 6 to 16 s each on 4 vCPUs (Intel Xeon), summing to 28 s.", "Together these used 5.9 vCPU-minutes."]}}